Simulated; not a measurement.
{"formula": "VMo3Se8", "space_group": "P-6m2", "property": "infrared spectrum", "method": {"name": "PBEsol+U (U = 4.38 eV on Mo and 2.4 eV on V), from the harmonic vibrations at Γ and the Born charges", "program": "dft", "known_error": "In our tests of r²SCAN on 200 measured infrared and Raman lines of 41 crystals, half of the frequencies were within 1.6% and nine in ten within 7%, soft ones worst, but no intensity was compared with a measurement; none of those tests was on a magnet or was in PBEsol+U."}, "notes": ["By symmetry, the optical modes are 5A1′ + 5E″, seen in Raman spectra alone; 6A2″, seen in infrared spectra alone; and 6E′, seen in both Raman and infrared spectra.", "Only a few kinds of bond are examined in naming a mode's motion, so it may also stretch others.", "The lines are at their harmonic, transverse frequencies. Stability away from Γ wasn't calculated. Intensities are areas, averaged over directions and for a mole of the formula as it's written. A relative one has the largest as 100, and is null where symmetry forbids the line. Brackets give the direction of the field that is absorbed. Only the main shares of the kinetic energy are given.", "HSE06, or a U, can also open a gap in a crystal that is really a metal, and an insulator's response then doesn't apply to it.", "The remaining notes are on the crystal's structure and ground state.", "r²SCAN+rVV10 can give a metal moments that are too large, or that the real one lacks, and can choose the wrong order."], "caution": "Some of these results are doubtful; see the notes after them.", "values": {"infrared_active_lines": 12, "strongest_line_cm-1": null}, "structure": {"cell": {"a": 3.315, "c": 26.051}, "sites": [["V", "1a", 0, 0, 0], ["Mo", "1d", "1/3", "2/3", 0.5], ["Mo", "2g", 0, 0, 0.2496], ["Se", "2g", 0, 0, 0.4365], ["Se", "2h", "1/3", "2/3", 0.0609], ["Se", "2i", "2/3", "1/3", 0.1862], ["Se", "2i", "2/3", "1/3", 0.3131]], "relaxed_in": "r²SCAN+rVV10", "starting_structure": "a calculated one, made by putting other elements into a structure from the Materials Project or the Crystallography Open Database and relaxing it with the learned potential PET-OMat"}, "ground_state": {"method": "r²SCAN+rVV10", "program": "dft", "energy_above_hull_meV_per_atom": 3, "magnetic_order": "ferromagnetic", "kind_of_order_is_decided_in_this_method": false}, "notes_on_the_results": {"notes": ["In r²SCAN+rVV10 the gap is under 0.3 eV, so the crystal was relaxed again in PBEsol+U, with a U of 4.38 eV on Mo and 2.4 eV on V. These results are for that crystal, and the structure that is given is the one from which it began. The new cell is 1.3% smaller, and its gap on the k-mesh is 0.23 eV. In PBEsol+U the gap is only 0.17 eV, under the 0.3 eV that we ask of an infrared spectrum. So the spectrum's numbers are only as calculated, and none but the number of lines counts as a value.", "The Born charges, as means over directions and each element's atoms, are 0.09 for V, −1.80 for Mo and 0.66 for Se. A line's dipole needn't follow from the mean Born charges, since their principal values run from −2.28 to −0.83 for Mo and from −0.06 to 1.14 for Se.", "The lowest vibration at Γ, at 12 cm⁻¹, is too near zero to tell whether the crystal would distort.", "The crystal has no gap in r²SCAN+rVV10, and a separate run found one of 0.18 eV in HSE06.", "The remaining notes are on the crystal's structure and ground state.", "The magnetic order is undecided, since the lowest states are too close to rank with confidence.", "The V ions lie on a symmetry axis and, by a rough count from the net moment, may have their d level partly filled, and no run started from a Jahn–Teller distortion that alternates from ion to ion. So r²SCAN+rVV10 could have missed a gap that needs such a distortion, or an order of the orbitals or charges.", "The ground state's bands, in r²SCAN+rVV10, touch or overlap only slightly, and that functional can close a real gap."]}, "run_times": {"this_property": ["r²SCAN+U+rVV10 single point, 8 runs (12 atoms, spin-polarised): from 13 s to 39 s (both of those: 36 k-points, light settings) on 4 vCPUs (Intel Xeon), summing to 3.8 min.", "r²SCAN+U+rVV10 search for the lowest filling of the orbitals, 2 runs (12 atoms, 25 k-points, spin-polarised, light settings): 69 to 93 s each on 4 vCPUs (Intel Xeon).", "r²SCAN+U+rVV10 relaxation, 3 runs (12 atoms, spin-polarised): from 14 s (162 k-points, 5 steps) to 37 s (242 k-points, 5 steps) on 16 vCPUs (AMD EPYC), summing to 81 s.", "PBEsol+U single point, 9 runs (12 atoms, spin-polarised): from 12 s (36 k-points, light settings) to 61 s (288 k-points) on 4 vCPUs (Intel Xeon), summing to 4.4 min.", "PBEsol+U search for the lowest filling of the orbitals, 2 runs (12 atoms, 25 k-points, spin-polarised, light settings): 53 s to 2.8 min each on 4 vCPUs (Intel Xeon).", "PBEsol+U relaxation, 2 runs (12 atoms, spin-polarised): 13 s (242 k-points, 2 steps) and 20 s (162 k-points, 7 steps) on 16 vCPUs (AMD EPYC).", "PBEsol+U single point with band energies (12 atoms, 242 k-points, bands at 66 k-points, spin-polarised): 14 s on 16 vCPUs (AMD EPYC).", "PBEsol+U single point with band energies, 2 runs (12 atoms, 242 k-points, spin-polarised): 71 s (bands at 21 k-points) and 86 s (bands at 8 k-points) on 4 vCPUs (Intel Xeon).", "PBEsol+U DFPT Γ-point phonons, permittivity and Born charges with their ground state (12 atoms, 242 k-points, 392-point k-mesh for the density and further k-points of its own for the field's response, spin-polarised): 4.0 min on 32 vCPUs (Intel Xeon).", "Together these used 3.8 vCPU-hours."]}}